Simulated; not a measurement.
{"formula": "Ag", "space_group": "Fm-3m", "property": "dilute substitutional solute", "of": {"solute": "Se"}, "method": {"name": "r²SCAN supercell, relaxed in a fixed cell and corrected for its strain", "program": "dft", "known_error": "In pure non-magnetic metals, plain r²SCAN missed 22 measured heats of solution by 0.13 eV on average and up to 0.5, 32 changes of volume by 0.6 Å³ and up to 3.8, with transition metals' the worst, and 18 bindings with a vacancy by 0.07 eV and up to 0.2, and all three heats at saturation were 0.3 to 0.7 eV too high."}, "notes": ["One atom of Se took the place of one of Ag in a supercell of 48 atoms that repeats every 10.1 Å, and the atoms were relaxed in the fixed cell.", "No site between the atoms was calculated. Each relaxation kept its starting symmetry, so a lower form with less would have been missed. Zero-point motion and the entropy of vibrations are left out."], "structure": {"cell": {"a": 4.105}, "sites": [["Ag", "4a", 0, 0, 0]], "relaxed_in": "r²SCAN", "starting_structure": "a measured one from the Crystallography Open Database"}, "values": {"replaces": "Ag", "heat_of_solution_from_its_element_eV": 0.08, "heat_of_solution_at_saturation_eV": 0.48, "change_of_volume_Å3_per_solute_atom": 5.3, "strongest_binding_with_a_neighbouring_vacancy_eV": 0.27}, "ground_state": {"method": "r²SCAN", "program": "dft", "energy_above_hull_meV_per_atom": 0, "magnetic_order": "none"}, "notes_on_the_results": {"notes": ["Its heat of solution is 0.08 eV, counted from trigonal Se (space group P3_121). At saturation the heat is 0.48 eV, with a chemical potential, counted from the element at 0 K, of −0.40 eV for Se, in equilibrium with solid Ag₂Se from the Materials Project. The higher that is, the less dissolves.", "Relaxing moves the nearest atoms: 12 Ag by 0.04 Å outwards on average. By the cell's stress and the host's bulk modulus, each atom of Se would swell the crystal by 5.3 Å³, or 31% of a mean atom's volume. No moment was put on the solute.", "Its binding energy with a vacancy of Ag at 2.90 Å is 0.27 eV, so they attract. There the Se moves 0.24 Å towards the empty site. That is counted from the solute and the vacancy in cells of their own, with every cell corrected for its strain."]}, "run_times": {"this_property": ["Choice of a supercell: 3 s on 16 vCPUs (AMD EPYC).", "r²SCAN single point, 3 runs (1 atom, 8,640 k-points): 38 to 40 s each on 4 vCPUs (AMD EPYC), summing to 2.0 min.", "r²SCAN single point, 6 runs: from 62 s (48 atoms, 3×3×3 k-mesh, spin-polarised) to 5.1 min (47 atoms, 180 k-points) on 16 vCPUs (AMD EPYC), summing to 16 min.", "r²SCAN relaxation in a fixed cell, 6 runs (3×3×3 k-mesh): from 33 s (48 atoms, 3 steps) to 1.7 min (47 atoms, 5 steps) on 16 vCPUs (AMD EPYC), summing to 5.8 min.", "Together these used 5.9 vCPU-hours.", "Its runs, timed or not, include those on the perfect crystal, but not any shared ones behind its elements' energies and its competing phases."]}}